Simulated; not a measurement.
{"formula": "PdPt4S8", "space_group": "R-3m", "property": "lattice thermal conductivity", "of": {"temperature_K": 600}, "method": {"name": "the phonons' Boltzmann equation with three-phonon, four-phonon and isotope scattering but none by electrons, and wave-like tunnelling between branches, on forces from r²SCAN", "program": "The DFT code, phono3py 4.13 and FourPhonon 1.3, with our own scripts for the force constants", "known_error": "In our test on six metals, against the lattice's part in published calculations that have the electrons' scattering, three came within 15% and three were about 2 to 4 times too high, and four carbides and nitrides that we checked for their high values were 4 to 9 times too high."}, "notes": ["Pd and Pt are ordered here on sites with like surroundings, over which a real sample may mix them at random. The conductivity is the ordered model's. Scattering by disorder is left out, so the disordered alloy's may be several times lower, above all where it mixes unlike masses.", "The conductivity is a mean over directions, for the perfect lattice as it is at 0 K, whether or not that survives to this temperature.", "The force constants were fitted to the forces in 88 randomly displaced supercells, without the long-range forces of Born charges, which need a gap.", "In r²SCAN the crystal has no gap, or one of under 0.1 eV. Heat that electrons carry, which is most of a good metal's, is left out, and so is their scattering of phonons. In our test, InAs, InSb and black phosphorus, whose calculated gaps are under 0.1 eV, came within 13% of their measured conductivities. Cu, TiC and θ-TaN came within 15% of the lattice's part in published calculations that have that scattering, but W was 4 times as high. Al was about 2 to 3.5 times as high as published even without it. TiN, HfN, TaC and NbC, which were checked for their high values, were 4 to 9 times as high as published lattice parts.", "The strongest bonds set the cubic forces' share, which says little of a loosely held atom.", "The carriers' medians are weighted by the heat that each mode carries, and that of the free path needn't be the product of the other two. These medians follow whichever modes still carry the heat, so more scattering can raise them.", "The carriers' speed along a direction is only its part that way, and the figures that name no direction are of the mean.", "Branches are counted from the lowest at each wavevector.", "The phonons' mesh has 729 wavevectors, and a listed mode's share of the heat is that of all its equivalent wavevectors together. The modes nearest Γ also stand for the longer waves that the mesh misses, so their shares, and those of the lowest frequencies, depend on the mesh. The four-phonon rates are sampled at random, so the lifetime and share of a mode that is scattered mostly that way can be far off.", "Tunnelling between branches is in the conductivity, and is left out of the shares of the heat and of the medians.", "An element's sites are numbered in the order in which the structure lists them.", "The heat capacity and the diffusivity too are the vibrations' alone.", "The supercells' electrons are smeared by 0.2 eV, which weakens any anomaly that comes from the Fermi surface.", "Wavevectors q are in the reciprocal axes of the conventional cell.", "The values leave out spin–orbit coupling."], "caution": "Some of these results are doubtful; see the notes after them.", "structure": {"cell": {"a": 7.091, "c": 17.596}, "sites": [["Pd", "3a", 0, 0, 0], ["Pt", "3b", 0, 0, 0.5], ["Pt", "9d", 0.5, 0, 0.5], ["S", "6c", 0, 0, 0.2375], ["S", "18h", 0.1608, 0.8392, 0.0943]], "relaxed_in": "r²SCAN", "starting_structure": "a calculated one from the Alexandria database"}, "values": {"conductivity_W_per_m_K": 1.2, "conductivity_by_axis_W_per_m_K": {"a": 1.7, "b": 1.7, "c": 0.35}, "isotopically_pure_conductivity_W_per_m_K": 1.3, "conductivity_in_100_nm_grains_W_per_m_K": 1.1, "conductivity_by_axis_within_one_100_nm_grain_W_per_m_K": {"a": 1.6, "b": 1.6, "c": 0.33}, "frequency_below_which_heat_is_carried_in_100_nm_grains_cm-1": {"50%": 55, "90%": 210}, "percent_of_heat_by_the_lowest_three_branches_in_100_nm_grains": 60, "lattice_thermal_diffusivity_mm2_per_s": 0.61, "isochoric_heat_capacity_MJ_per_m3_K": 2.05, "heat_carriers": {"median_free_path_nm": 5.0, "median_speed_km_per_s": 2.5, "median_lifetime_ps": 2.1, "percent_of_heat_capacity_that_carries_half_the_heat": 1.9}, "heat_carriers_along_the_best_direction": {"median_speed_km_per_s": 2.0, "median_lifetime_ps": 2.0, "percent_of_heat_capacity_that_carries_half_the_heat": 1.2}, "heat_carriers_along_the_worst_direction": {"median_speed_km_per_s": 1.5, "median_lifetime_ps": 4.0, "percent_of_heat_capacity_that_carries_half_the_heat": 0.34}, "frequency_below_which_heat_is_carried_cm-1": {"50%": 49, "90%": 191}, "percent_of_heat_by_frequency_cm-1": {"0 to 50": 50, "50 to 100": 23, "100 to 150": 12, "150 to 200": 6, "200 to 250": 2, "250 to 300": 4, "over 300": 3}, "percent_of_heat_by_branch": {"1": 13, "2": 29, "3": 22, "4": 3, "5": 1, "6": 1, "7 to 39": 31}, "modes_that_carry_the_most_heat": [{"branch": 2, "at": "q = (1/9, 0, 0)", "equivalent_wavevectors": 6, "frequency_cm-1": 16, "speed_km_per_s": 2.6, "lifetime_ps": 34, "percent_of_heat": 5.8}, {"branch": 3, "at": "q = (1/9, 0, 0)", "equivalent_wavevectors": 6, "frequency_cm-1": 28, "speed_km_per_s": 4.7, "lifetime_ps": 10, "percent_of_heat": 5.3}, {"branch": 3, "at": "q = (1/9, 1/9, 1/3)", "equivalent_wavevectors": 12, "frequency_cm-1": 49, "speed_km_per_s": 4.3, "lifetime_ps": 3.1, "percent_of_heat": 2.1}, {"branch": 2, "at": "q = (0, 1/9, 1/3)", "equivalent_wavevectors": 6, "frequency_cm-1": 17, "speed_km_per_s": 2.5, "lifetime_ps": 12, "percent_of_heat": 1.8}, {"branch": 3, "at": "q = (1/9, 0, 1/3)", "equivalent_wavevectors": 6, "frequency_cm-1": 30, "speed_km_per_s": 4.2, "lifetime_ps": 3.6, "percent_of_heat": 1.5}, {"branch": 2, "at": "q = (1/9, 1/9, 1/3)", "equivalent_wavevectors": 12, "frequency_cm-1": 28, "speed_km_per_s": 2.6, "lifetime_ps": 5.3, "percent_of_heat": 1.3}, {"branch": 3, "at": "q = (0, 1/9, 1/3)", "equivalent_wavevectors": 6, "frequency_cm-1": 30, "speed_km_per_s": 4.3, "lifetime_ps": 3.2, "percent_of_heat": 1.3}, {"branch": 2, "at": "q = (1/9, 1/9, 0)", "equivalent_wavevectors": 6, "frequency_cm-1": 28, "speed_km_per_s": 2.7, "lifetime_ps": 9.6, "percent_of_heat": 1.3}], "heat_capacity_weighted_anharmonic_linewidth_percent_of_frequency": 7.6, "cubic_forces_at_classical_thermal_displacements_percent_of_harmonic": 22, "four_phonon_percent_of_heat_carrying_phonons_scattering": 26, "tunnelling_percent_of_conductivity": 24}, "ground_state": {"method": "r²SCAN", "program": "dft", "energy_above_hull_meV_per_atom": 89, "magnetic_order": "none"}, "notes_on_the_results": {"notes": ["The conductivity would be 31% higher without four-phonon scattering, and 1% lower in the relaxation-time approximation.", "Our own correction for the longest sound waves, which phono3py's mesh samples poorly, gives 6% of the conductivity.", "The grains' walls are taken to scatter every phonon. The conductivity in grains includes 0.30 W/(m K) of tunnelling, which was calculated again with the walls' scattering added to the modes' widths. The values by axis within one grain include tunnelling.", "Tunnelling isn't calculated again for the mean values without four-phonon scattering and with one isotope of each element, but is held at 0.30 W/(m K).", "By the fitted force constants, the lowest optical mode at Γ is 77 cm⁻¹, moving the atoms mostly perpendicular to c, with 83% of its kinetic energy on Pd and 13% on Pt (13% on Pt2); and the lowest mode of the waves that double the cell, at q = (0, 0, 3/2), is 19 cm⁻¹, moving the atoms mostly perpendicular to c, with 74% of its kinetic energy on Pt (58% on Pt2 and 16% on Pt1) and 26% on S (19% on S2). Under 40 cm⁻¹ the fit can be off by tens of cm⁻¹, and can hide a weak instability. A mode can be low because its atoms are heavy, so these shares needn't show which atom is held most loosely.", "At 600 K its phonons are strongly damped. Heat then also shifts their frequencies, which is left out, and can change the value by a third or more.", "A separate calculation of its harmonic spectrum, by frozen waves, found no imaginary mode at its own wavevectors."]}, "run_times": {"this_property": ["Drawing of randomly displaced supercells: 2 s on 4 vCPUs (AMD EPYC).", "r²SCAN single point, 92 runs: from 17 s (52 atoms, 16 k-points) to 2.5 min (65 atoms, 36 k-points) on 16 vCPUs, summing to 71 min.", "phono3py and FourPhonon, phonon Boltzmann transport with three-phonon scattering and randomly sampled four-phonon processes, after a fit of force constants to given forces (13 atoms, 729 three-phonon q-points): 4.1 min on 16 vCPUs (AMD EPYC).", "Together these used 20 vCPU-hours."]}}